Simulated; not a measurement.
{"formula": "C22H22Cl2CuN2O8S2", "space_group": "P-1", "property": "electric field gradients and quadrupole couplings", "method": {"name": "r²SCAN+rVV10", "program": "dft", "known_error": "In our tests on 74 crystals, none a known magnet or with a U, 83 quadrupole couplings lay typically 10% from the measured ones, but small ones can be far off, and in four salts with nearly degenerate d orbitals Fe's Mössbauer splittings were mostly 1.6 to 3 times too large."}, "notes": ["The gradients are for atoms at rest. Vzz is the tensor's principal value of largest size. A coupling is the size of eQVzz/h, for the isotope's tabulated quadrupole moment Q (Stone, IAEA, INDC(NDS)-0833, 2021). A site's number counts its element's sites in the structure's order.", "The gradients are those of the magnetic state, whose order, uneven filling of the orbitals or slight distortion can give a site a gradient or an asymmetry that the structure's symmetry forbids. Where it makes a site's atoms differ, the largest is given. An NQR line leaves out the hyperfine field of that order, which would split it.", "Our tests had no ²H, and no ¹⁴N in a molecule. Where water or a CH₃, NH₃ or NH₄ group turns, a measured coupling is an average, and can be far smaller.", "The remaining notes are on the crystal's structure and ground state.", "Without a U, the gap in r²SCAN+rVV10 of a compound with moments on an open d shell can be several times too narrow.", "r²SCAN+rVV10 can choose the wrong magnetic order, or give one to a crystal that really has none."], "caution": "Some of these results are doubtful; see the notes after them.", "structure": {"cell": {"a": 7.689, "b": 8.815, "c": 9.781, "alpha": 66.03, "beta": 87.5, "gamma": 78.88}, "sites": [["N", "2i", 0.1051, 0.1499, 0.0684], ["H", "2i", 0.0003, 0.4732, 0.7121], ["H", "2i", 0.0538, 0.1772, 0.6327], ["H", "2i", 0.2203, 0.2536, 0.694], ["H", "2i", 0.2767, 0.4841, 0.1629], ["H", "2i", 0.3003, 0.5416, 0.6373], ["H", "2i", 0.3013, 0.2538, 0.4499], ["H", "2i", 0.2832, 0.0396, 0.508], ["H", "2i", 0.3464, 0.1159, 0.9746], ["H", "2i", 0.4014, 0.7568, 0.6972], ["H", "2i", 0.4547, 0.0945, 0.5858], ["H", "2i", 0.4633, 0.3266, 0.0254], ["Cu", "1a", 0, 0, 0], ["C", "2i", 0.0024, 0.2303, 0.1461], ["C", "2i", 0.0495, 0.5658, 0.7385], ["C", "2i", 0.0615, 0.3533, 0.1822], ["C", "2i", 0.1653, 0.8097, 0.8064], ["C", "2i", 0.1937, 0.1529, 0.6647], ["C", "2i", 0.2141, 0.6034, 0.6976], ["C", "2i", 0.2311, 0.3894, 0.1373], ["C", "2i", 0.265, 0.1845, 0.0317], ["C", "2i", 0.2723, 0.7261, 0.7318], ["C", "2i", 0.3163, 0.1317, 0.5458], ["C", "2i", 0.3327, 0.304, 0.0631], ["O", "2i", 0.1678, 0.7475, 0.1788], ["O", "2i", 0.2501, 0.8285, 0.3669], ["O", "2i", 0.3427, 0.5458, 0.3888], ["O", "2i", 0.4662, 0.7672, 0.2072], ["S", "2i", 0.2339, 0.9688, 0.8446], ["Cl", "2i", 0.3086, 0.7222, 0.2874]], "relaxed_in": "r²SCAN+rVV10", "starting_structure": "a measured one from the Crystallography Open Database"}, "values": {"sites": {"N": {"Vzz_1e21_V_per_m2": -4.82, "asymmetry": 0.17, "isotope": "14N", "quadrupole_coupling_size_MHz": 2.38, "highest_NQR_line_MHz": 1.89}, "H1": {"Vzz_1e21_V_per_m2": 2.8, "asymmetry": 0.07, "isotope": "2H", "quadrupole_coupling_size_MHz": 0.193, "highest_NQR_line_MHz": 0.148}, "H2": {"Vzz_1e21_V_per_m2": 2.68, "asymmetry": 0.03, "isotope": "2H", "quadrupole_coupling_size_MHz": 0.185, "highest_NQR_line_MHz": 0.14}, "H3": {"Vzz_1e21_V_per_m2": 2.73, "asymmetry": 0.06, "isotope": "2H", "quadrupole_coupling_size_MHz": 0.189, "highest_NQR_line_MHz": 0.144}, "H4": {"Vzz_1e21_V_per_m2": 2.79, "asymmetry": 0.05, "isotope": "2H", "quadrupole_coupling_size_MHz": 0.193, "highest_NQR_line_MHz": 0.147}, "H5": {"Vzz_1e21_V_per_m2": 2.78, "asymmetry": 0.07, "isotope": "2H", "quadrupole_coupling_size_MHz": 0.192, "highest_NQR_line_MHz": 0.147}, "H6": {"Vzz_1e21_V_per_m2": 2.78, "asymmetry": 0.04, "isotope": "2H", "quadrupole_coupling_size_MHz": 0.192, "highest_NQR_line_MHz": 0.146}, "H7": {"Vzz_1e21_V_per_m2": 2.76, "asymmetry": 0.03, "isotope": "2H", "quadrupole_coupling_size_MHz": 0.191, "highest_NQR_line_MHz": 0.145}, "H8": {"Vzz_1e21_V_per_m2": 2.79, "asymmetry": 0.08, "isotope": "2H", "quadrupole_coupling_size_MHz": 0.193, "highest_NQR_line_MHz": 0.148}, "H9": {"Vzz_1e21_V_per_m2": 2.85, "asymmetry": 0.05, "isotope": "2H", "quadrupole_coupling_size_MHz": 0.197, "highest_NQR_line_MHz": 0.15}, "H10": {"Vzz_1e21_V_per_m2": 2.75, "asymmetry": 0.04, "isotope": "2H", "quadrupole_coupling_size_MHz": 0.19, "highest_NQR_line_MHz": 0.144}, "H11": {"Vzz_1e21_V_per_m2": 2.9, "asymmetry": 0.05, "isotope": "2H", "quadrupole_coupling_size_MHz": 0.2, "highest_NQR_line_MHz": 0.153}, "Cu": {"Vzz_1e21_V_per_m2": -10.7, "asymmetry": 0.12, "Vzz_axis": "at 89° to its shortest bond (to N)", "isotope": "63Cu", "quadrupole_coupling_size_MHz": 56.9, "highest_NQR_line_MHz": 28.5}, "C1": {"Vzz_1e21_V_per_m2": -2.3, "asymmetry": 0.74}, "C2": {"Vzz_1e21_V_per_m2": 3.19, "asymmetry": 0.31}, "C3": {"Vzz_1e21_V_per_m2": 2.73, "asymmetry": 0.27}, "C4": {"Vzz_1e21_V_per_m2": -2.29, "asymmetry": 0.24}, "C5": {"Vzz_1e21_V_per_m2": 3.55, "asymmetry": 0.23}, "C6": {"Vzz_1e21_V_per_m2": 3.48, "asymmetry": 0.25}, "C7": {"Vzz_1e21_V_per_m2": 4.11, "asymmetry": 0.18}, "C8": {"Vzz_1e21_V_per_m2": 3.56, "asymmetry": 0.74}, "C9": {"Vzz_1e21_V_per_m2": 3.3, "asymmetry": 0.12}, "C10": {"Vzz_1e21_V_per_m2": 1.17, "asymmetry": 0.12}, "C11": {"Vzz_1e21_V_per_m2": 2.88, "asymmetry": 0.23}, "O1": {"Vzz_1e21_V_per_m2": 20.1, "asymmetry": 0.04, "isotope": "17O", "quadrupole_coupling_size_MHz": 12.4, "highest_NQR_line_MHz": 3.73}, "O2": {"Vzz_1e21_V_per_m2": 19.4, "asymmetry": 0.03, "isotope": "17O", "quadrupole_coupling_size_MHz": 12.0, "highest_NQR_line_MHz": 3.6}, "O3": {"Vzz_1e21_V_per_m2": 19.4, "asymmetry": 0.01, "isotope": "17O", "quadrupole_coupling_size_MHz": 12.0, "highest_NQR_line_MHz": 3.6}, "O4": {"Vzz_1e21_V_per_m2": 19.4, "asymmetry": 0.02, "isotope": "17O", "quadrupole_coupling_size_MHz": 12.0, "highest_NQR_line_MHz": 3.61}, "S": {"Vzz_1e21_V_per_m2": -18.5, "asymmetry": 0.81, "isotope": "33S", "quadrupole_coupling_size_MHz": 31.0, "highest_NQR_line_MHz": 17.1}, "Cl": {"Vzz_1e21_V_per_m2": 1.12, "asymmetry": 0.35, "isotope": "35Cl", "quadrupole_coupling_size_MHz": 2.22, "highest_NQR_line_MHz": 1.13}}}, "ground_state": {"method": "r²SCAN+rVV10", "program": "dft", "energy_above_hull_meV_per_atom": 495, "magnetic_order": "ferromagnetic", "kind_of_order_is_decided_in_this_method": false}, "notes_on_the_results": {"notes": ["By Löwdin's projections, Cu's d orbitals hold 9.41 electrons, and dxy + dx²−y² − (dxz + dyz)/2 − dz² is −0.48, with z along the axis of Vzz. These counts move charge from anions to cations, so they compare only between sites with like neighbours, and to about 0.03 electron. A positive imbalance makes Vzz more positive, but uneven p orbitals, which aren't counted, often outweigh it.", "Where the asymmetry is near 1, Vzz's sign and axis say little.", "The remaining notes are on the crystal's structure and ground state.", "Its volume ends 6% smaller than in the measured structure from which it began. The calculation leaves out thermal and zero-point expansion.", "The magnetic order is undecided, since the lowest states are too close to rank with confidence. The spins lie 7.7 Å or more apart and hardly couple, so they would be paramagnetic at all but the lowest temperatures."]}, "run_times": {"this_property": ["r²SCAN+rVV10 single point with electric field gradients (59 atoms, 96 k-points, spin-polarised): 1.7 min on 16 vCPUs (AMD EPYC).", "r²SCAN+rVV10 single point (59 atoms, 96 k-points, spin-polarised): 96 s on 16 vCPUs (AMD EPYC).", "Together these used 53 vCPU-minutes."]}}